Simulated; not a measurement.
{"formula": "KLuW2O8", "space_group": "C2/c", "property": "the optical frequencies, with the atoms that move in each", "method": {"name": "lattice dynamics at Γ, starting from the crystal as relaxed in vdW-DF3-opt2", "program": "VASP 6.6.1", "run_in": "vdW-DF3-opt2", "as_run": ["VASP calculated the vibrations at Γ from displacements in vdW-DF3-opt2, for the relaxed crystal."], "in_general": "The harmonic frequencies at the zone centre of the primitive cell are calculated in the ground state's own method and magnetic order, for a metal or an insulator. They leave out the longitudinal shift, anharmonicity and the rest of the zone, so they can't show that a crystal is stable. Against 15 or more crystals' measurements, r²SCAN's and HSE06's highest frequency was typically 2 or 3% off, more if soft. Our DFT code gives the force constants, or VASP the forces on displaced atoms, from which our own scripts take them. The scripts impose the crystal's symmetry and the acoustic sum rule, and find the modes."}, "notes": ["VASP calculated the vibrations at Γ from displacements in vdW-DF3-opt2, for the relaxed crystal."], "structure": {"cell": {"a": 10.635, "b": 10.26, "c": 7.476, "beta": 130.77}, "sites": [["K", "4e", 0, 0.2024, 0.25], ["Lu", "4e", 0, 0.7726, 0.25], ["W", "8f", 0.1982, 0.5003, 0.2347], ["O", "8f", 0.022, 0.3899, 0.9681], ["O", "8f", 0.1239, 0.0849, 0.6865], ["O", "8f", 0.1924, 0.4242, 0.4472], ["O", "8f", 0.221, 0.1592, 0.1208]], "relaxed_in": "vdW-DF3-opt2", "starting_structure": "a measured one from the Crystallography Open Database"}, "values": {"lowest_optical_vibration_at_Γ_in_cm⁻¹": 62, "highest_vibration_at_Γ_without_the_longitudinal_shift_in_cm⁻¹": 915}, "notes_on_the_results": {"notes": ["Optical vibrations at Γ in cm⁻¹, each with the element that has the largest share of its kinetic energy: 62 (55% Lu), 84 (82% W), 97 (49% Lu), 98 (51% W), 102 (41% W), 108 (57% Lu), 110 (52% Lu), 110 (51% W), 114 (83% K), 118 (52% W), 128 (79% K), 129 (48% K), 139 (66% K), 145 (71% W), 153 (68% K), 154 (46% K), 157 (88% O), 171 (80% O), 171 (68% W), 175 (87% O), 186 (46% W), 196 (52% W), 201 (93% O), 216 (43% W), 220 (49% O), 229 (89% O), 230 (90% O), 254 (86% O), 257 (64% O), 276 (90% O), 278 (80% O), 283 (99% O), 286 (96% O), 294 (94% O), 296 (99% O), 306 (91% O), 318 (95% O), 333 (93% O), 337 (94% O), 340 (85% O), 358 (89% O), 364 (94% O), 370 (93% O), 385 (93% O), 394 (88% O), 405 (96% O), 422 (96% O), 425 (99% O), 426 (99% O), 439 (99% O), 455 (89% O), 513 (100% O), 517 (100% O), 594 (92% O), 609 (91% O), 664 (98% O), 670 (98% O), 704 (95% O), 723 (95% O), 750 (93% O), 757 (93% O), 765 (92% O), 766 (92% O), 792 (92% O), 821 (93% O), 861 (99% O), 891 (97% O), 902 (98% O), 915 (97% O). In a polar crystal these are the transverse frequencies.", "Each element's frequency in cm⁻¹, if one of its atoms moved in every primitive cell, all in step, with the other atoms held, as a root mean square over sites and directions: K 132, Lu 138, W 262 and O 511. The root mean square of all the frequencies at Γ, with the three acoustic ones as zero, is 434 cm⁻¹."]}, "run_times": {"this_calculation": ["VASP, vdW-DF3-opt2 forces in one displaced cell for Γ phonons, 36 runs (24 atoms, 3×3×3 k-mesh): 3.5 to 7.7 min each on 16 vCPUs, summing to 3.3 h."]}}